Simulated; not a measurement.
{"formula": "ZnSc2S4", "space_group": "Fd-3m", "property": "the gap and the moments in a hybrid functional", "method": {"name": "a hybrid functional, starting from the crystal as relaxed in r²SCAN", "program": "dft", "settings": {"hybrid": "B3LYP"}, "run_in": "B3LYP", "as_run": ["The DFT code calculated the crystal as relaxed in r²SCAN, with no atom moved, in B3LYP, which has 20% exact exchange at every range, with parameters fitted to molecules."], "in_general": "Bands and any moments are made self-consistent in the hybrid from the ground state's magnetic order, with atoms held and without spin–orbit coupling. The less a crystal screens, the more exact exchange it needs. In our tests against 125 nonmagnetic solids' measured gaps, HSE06 was mostly nearer where PBE0 gave under 5 eV, which averaged 0.5 too wide. PBE0 was nearer above. Beyond 6.5 eV both fell short. The DFT code gives the levels and the moments, and our own scripts find the band edges among them."}, "notes": ["The DFT code calculated the crystal as relaxed in r²SCAN, with no atom moved, in B3LYP, which has 20% exact exchange at every range, with parameters fitted to molecules."], "values": {"band_gap_by_B3LYP_in_eV": 1.94}, "structure": {"origin_choice": 2, "cell": {"a": 10.491}, "sites": [["Zn", "8a", 0.125, 0.125, 0.125], ["Sc", "16d", 0.5, 0.5, 0.5], ["S", "32e", 0.2545, 0.2545, 0.2545]], "relaxed_in": "r²SCAN", "starting_structure": "a calculated one from the Materials Project"}, "notes_on_the_results": {"notes": ["Band gap (B3LYP): 1.94 eV, direct, at Γ. r²SCAN's own gap is 0.93 eV, and direct."]}, "run_times": {"this_calculation": ["B3LYP single point (14 atoms, 4×4×4 k-mesh): 24 s on 16 vCPUs (AMD EPYC)."]}}